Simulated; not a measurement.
{"material": "amorphous SiO₂/largely crystalline HfO₂ with an oxide layer of 75% Mo and 25% Ti", "family": "dipole layers between amorphous silica and largely crystalline hafnia", "design": {"dopant": "Mo", "codopant": "Ti", "share": 25}, "added_cations_1e14_per_cm2": {"Mo": 5.44, "Ti": 1.81}, "method": "Learned potentials made this structure. NEP89 quenched the two films, and PET-MAD relaxed them, and then, with every mass set to 25 u, melted the middle of the stack at 5000 K, held it at 3200 K for 4.5 ps, cooled it to 1400 K in 9 ps and then to 100 K, and relaxed it. r²SCAN at 500 eV (PAW, Γ point, dipole correction) then relaxed it for up to 12 steps, towards 0.12 eV/Å. Atoms tagged 0 stayed where the potentials put them, and those tagged 2 moved as one body. The undoped stacks' and crystalline oxides' values were calculated beforehand in the DFT code, with the same PAW files. A threshold shift is the vacuum step of a blank, which is the same stack with a layer of HfO₂, less this stack's.", "check_against_measurements": "This method missed its check: for six elements, differences between mean shifts were 0.32 V off, where 0.25 was allowed and predicting no change gives 0.44. That supports a large change's direction, and not its size. The other quantities are unchecked. No measured shift was compared for Mo. Measured with Ti alone, in other stacks: about +0.25 V for 1 nm of its oxide (Maeng et al., Applied Physics Letters 96, 082905, 2010).", "limits": "There is no silicon channel, gate metal or fixed charge, and the layer was put at the interface by hand. The potentials have no explicit long-range electrostatics. PET-MAD's energies favour large dipoles more than r²SCAN's do, so it probably exaggerates differences between layers. The slab's free faces can set its gap. The melt's height is fixed by an assumed volume for each oxide, which the added thickness mostly repeats.", "note": "This is one small glass. Its step scatters from glass to glass by 0.6 to 1.2 V, depending on the layer, so only the mean of many is a prediction. A state's shares are as the DFT code divides it among the atoms, and another division would give other shares.", "zero_of_the_shifts": "The blank only adds HfO₂ to HfO₂, which should shift nothing, yet its vacuum step lies 0.26 ± 0.05 V from that of the stack with no layer, for an unknown cause. So the zero of these shifts is unsure by about that much, and those from the blank were mostly more negative than the measured ones.", "threshold_shift_of_all_cells_V": {"mean": -0.298, "standard_error": 0.073, "cells": 119, "mean_from_the_stack_with_no_layer": -0.015}, "r2SCAN": {"vacuum_step_hafnia_less_silica_eV": -2.571, "slab_gap_eV": 1.806, "highest_filled_state_shares": {"O": 0.95, "Si": 0.04, "Hf": 0.01, "Mo": 0.0, "Ti": 0.0}, "lowest_empty_state_shares": {"O": 0.35, "Si": 0.0, "Hf": 0.05, "Mo": 0.6, "Ti": 0.0}, "threshold_shift_V": 1.012, "largest_force_left_eV_per_angstrom": 0.099, "dopants": {"Mo": {"effective_coordination_number": 3.99, "oxygen_bond_angstrom": 1.79, "share_of_its_oxygens_on_Si": 0.12, "share_of_its_oxygens_on_Hf": 0.46}, "Ti": {"effective_coordination_number": 4.0, "oxygen_bond_angstrom": 1.827, "share_of_its_oxygens_on_Si": 0.29, "share_of_its_oxygens_on_Hf": 0.29}}, "Si_O_Si_bridges": 43, "oxygens_on_one_Si": 10, "O_O_bonds": 0}, "structure_from_the_learned_potentials": {"cell_angstrom": [10.5, 10.5, 30.0], "elements": "O O Si O O O O Si Si O O Si O O O Si O O Si Si Si O O Si O O O Si O O Si Si O O O O O Si Si O O O Si Si O O Si O O Si O O O O O O O O O Si O Si Si O O O O Si Si O O Si O Hf O Hf O Hf Hf O O Hf Hf O O O O Hf O O O O O O O Hf O Hf O Hf O Hf O O Hf O O Hf O O O Hf O Hf O O O O O Hf O O O Hf O O O O Hf Hf O Hf Hf Hf O O O Hf O O O O O Hf O O O O Mo Mo O Mo O O O O Ti O O O O O Ti Mo O O O Mo O O O O Mo O", "tags": "011101000101001110010010000011001100010010101110111010100001101011110111112211121121222211222112111112122111222222221111121112121221121222211222111111111111111111111111111111", "positions_angstrom": [[2.293, 9.936, 7.013], [7.426, 0.379, 10.232], [5.422, 5.461, 11.556], [2.848, 4.499, 11.025], [10.026, 10.475, 7.218], [3.265, 10.022, 14.443], [7.614, 9.796, 5.909], [3.198, 8.731, 6.419], [0.568, 2.601, 8.486], [4.12, 2.036, 11.995], [9.346, 1.275, 5.121], [3.649, 1.31, 10.628], [1.461, 1.271, 8.494], [9.196, 4.045, 5.253], [5.567, 4.281, 12.706], [6.577, 5.439, 9.477], [3.84, 3.054, 14.338], [6.15, 9.936, 8.065], [1.002, 10.329, 7.913], [8.924, 3.642, 10.425], [3.392, 6.002, 7.295], [3.493, 7.612, 7.572], [9.471, 7.271, 12.116], [0.441, 7.893, 5.618], [5.853, 1.203, 6.103], [0.282, 7.858, 7.26], [1.754, 5.787, 7.361], [6.083, 5.442, 6.56], [5.306, 4.607, 10.147], [4.777, 0.284, 10.102], [0.398, 6.431, 8.07], [9.341, 2.633, 6.042], [7.826, 4.428, 9.495], [3.598, 2.467, 9.528], [2.081, 8.043, 5.346], [0.166, 2.857, 6.944], [4.703, 9.292, 5.937], [3.05, 3.963, 9.48], [6.062, 10.117, 6.448], [10.09, 9.16, 5.037], [6.666, 6.343, 10.895], [6.029, 2.026, 8.564], [2.746, 5.698, 12.128], [9.2, 10.286, 5.813], [0.994, 9.452, 9.294], [1.504, 3.813, 9.001], [0.916, 10.22, 10.732], [9.614, 5.577, 7.475], [10.085, 0.649, 10.631], [4.897, 2.856, 13.128], [9.736, 2.788, 9.338], [6.267, 6.156, 8.003], [9.782, 0.813, 15.978], [4.55, 5.86, 6.094], [2.272, 0.582, 10.983], [10.116, 6.56, 5.107], [7.469, 5.895, 5.787], [5.995, 3.833, 6.564], [8.076, 2.392, 7.022], [6.136, 0.539, 9.268], [4.186, 6.45, 11.891], [9.087, 5.544, 5.898], [8.606, 0.845, 11.272], [3.85, 4.76, 8.265], [0.732, 9.274, 11.994], [1.358, 6.432, 11.888], [9.773, 4.768, 11.23], [10.381, 6.289, 11.222], [6.465, 2.39, 7.046], [8.367, 2.48, 11.445], [0.177, 6.626, 9.636], [1.942, 9.957, 15.491], [3.297, 3.523, 17.948], [8.24, 0.8, 20.827], [4.668, 0.543, 22.953], [8.16, 1.804, 24.532], [9.917, 7.136, 21.091], [1.09, 5.967, 20.756], [1.073, 0.409, 20.761], [6.406, 2.956, 24.961], [5.039, 4.974, 19.178], [2.553, 7.997, 18.498], [9.906, 4.39, 23.43], [6.518, 1.878, 21.17], [4.668, 5.792, 22.948], [9.913, 0.514, 24.906], [1.157, 0.548, 22.949], [4.662, 7.052, 24.529], [9.553, 8.947, 17.415], [2.783, 7.117, 20.612], [9.916, 8.205, 24.959], [8.164, 8.52, 23.146], [4.665, 8.519, 23.141], [6.374, 9.831, 21.237], [2.965, 4.636, 21.176], [4.661, 1.805, 24.532], [8.062, 9.996, 19.256], [4.6, 6.181, 20.799], [8.087, 2.176, 19.296], [9.734, 3.363, 19.508], [1.753, 3.914, 15.988], [1.158, 1.805, 24.531], [1.297, 9.367, 19.52], [1.157, 3.272, 23.14], [1.159, 7.056, 24.526], [4.348, 2.602, 20.333], [10.139, 3.097, 17.446], [6.439, 3.366, 19.76], [6.417, 0.514, 24.904], [4.66, 3.266, 23.137], [2.91, 5.763, 24.892], [9.913, 9.642, 23.433], [8.156, 5.798, 22.949], [2.909, 4.386, 23.427], [8.158, 3.271, 23.142], [1.152, 5.796, 22.946], [0.78, 7.004, 18.922], [3.145, 6.45, 17.296], [6.322, 7.193, 21.008], [6.436, 8.61, 19.453], [2.979, 10.319, 21.322], [2.91, 8.202, 24.958], [1.958, 1.848, 19.626], [4.788, 0.698, 20.92], [10.016, 1.907, 20.955], [6.411, 5.763, 24.905], [2.357, 9.184, 16.869], [6.41, 8.204, 24.963], [9.801, 8.889, 13.267], [6.416, 9.638, 23.435], [8.168, 0.547, 22.951], [9.898, 8.451, 19.534], [8.108, 6.038, 20.84], [6.409, 4.389, 23.432], [9.84, 4.625, 21.242], [9.908, 2.956, 24.959], [2.91, 0.513, 24.9], [8.162, 7.052, 24.533], [2.909, 2.954, 24.957], [4.86, 4.865, 16.093], [9.835, 9.815, 21.237], [1.162, 8.522, 23.135], [9.907, 5.764, 24.902], [2.913, 9.638, 23.432], [8.113, 7.433, 19.308], [6.401, 4.67, 21.348], [1.709, 1.09, 15.818], [5.853, 1.658, 13.723], [9.166, 0.164, 17.463], [2.821, 3.394, 19.548], [6.563, 6.674, 17.046], [4.998, 10.485, 13.955], [6.278, 9.132, 17.334], [5.118, 9.684, 12.504], [8.644, 10.391, 12.6], [6.259, 9.739, 14.922], [4.847, 5.926, 17.536], [10.208, 2.962, 14.538], [4.662, 7.582, 19.036], [1.144, 4.36, 19.452], [2.772, 5.386, 13.723], [0.684, 9.302, 14.723], [3.304, 4.514, 15.198], [6.758, 7.933, 15.722], [8.331, 8.026, 14.919], [10.275, 0.737, 18.699], [4.603, 0.814, 16.198], [0.533, 2.571, 15.943], [5.694, 2.268, 18.151], [5.013, 10.366, 19.063], [5.645, 7.274, 14.636], [7.459, 0.849, 16.872], [5.74, 0.631, 17.44], [8.095, 4.635, 19.362]]}, "structure_after_r2SCAN": {"cell_angstrom": [10.5, 10.5, 30.0], "elements": "O O Si O O O O Si Si O O Si O O O Si O O Si Si Si O O Si O O O Si O O Si Si O O O O O Si Si O O O Si Si O O Si O O Si O O O O O O O O O Si O Si Si O O O O Si Si O O Si O Hf O Hf O Hf Hf O O Hf Hf O O O O Hf O O O O O O O Hf O Hf O Hf O Hf O O Hf O O Hf O O O Hf O Hf O O O O O Hf O O O Hf O O O O Hf Hf O Hf Hf Hf O O O Hf O O O O O Hf O O O O Mo Mo O Mo O O O O Ti O O O O O Ti Mo O O O Mo O O O O Mo O", "tags": "011101000101001110010010000011001100010010101110111010100001101011110111112211121121222211222112111112122111222222221111121112121221121222211222111111111111111111111111111111", "positions_angstrom": [[2.293, 9.936, 7.013], [7.447, 0.378, 10.222], [5.454, 5.466, 11.521], [2.881, 4.492, 11.006], [10.026, 10.475, 7.218], [3.324, 9.991, 14.341], [7.614, 9.796, 5.909], [3.198, 8.731, 6.419], [0.568, 2.601, 8.486], [4.138, 2.017, 11.99], [9.346, 1.275, 5.121], [3.663, 1.307, 10.609], [1.461, 1.271, 8.494], [9.196, 4.045, 5.253], [5.602, 4.289, 12.676], [6.611, 5.442, 9.465], [3.915, 3.017, 14.315], [6.15, 9.936, 8.065], [1.002, 10.329, 7.913], [8.942, 3.635, 10.428], [3.392, 6.002, 7.295], [3.493, 7.612, 7.572], [9.494, 7.25, 12.115], [0.441, 7.893, 5.618], [5.853, 1.203, 6.103], [0.282, 7.858, 7.26], [1.754, 5.787, 7.361], [6.083, 5.442, 6.56], [5.351, 4.592, 10.128], [4.793, 0.288, 10.095], [0.398, 6.431, 8.07], [9.341, 2.633, 6.042], [7.867, 4.443, 9.493], [3.601, 2.465, 9.517], [2.081, 8.043, 5.346], [0.166, 2.857, 6.944], [4.703, 9.292, 5.937], [3.047, 3.956, 9.46], [6.062, 10.117, 6.448], [10.09, 9.16, 5.037], [6.69, 6.356, 10.872], [6.029, 2.026, 8.564], [2.782, 5.7, 12.085], [9.2, 10.286, 5.813], [1.002, 9.451, 9.289], [1.5, 3.812, 9.006], [0.938, 10.224, 10.72], [9.614, 5.577, 7.475], [10.113, 0.656, 10.646], [4.961, 2.849, 13.085], [9.741, 2.771, 9.344], [6.267, 6.156, 8.003], [9.838, 0.748, 15.878], [4.55, 5.86, 6.094], [2.291, 0.581, 10.984], [10.116, 6.56, 5.107], [7.469, 5.895, 5.787], [5.995, 3.833, 6.564], [8.076, 2.392, 7.022], [6.153, 0.54, 9.261], [4.213, 6.456, 11.839], [9.087, 5.544, 5.898], [8.624, 0.842, 11.264], [3.85, 4.76, 8.265], [0.762, 9.254, 11.968], [1.388, 6.423, 11.872], [9.81, 4.744, 11.241], [10.404, 6.269, 11.216], [6.465, 2.39, 7.046], [8.381, 2.475, 11.448], [0.185, 6.619, 9.637], [2.008, 9.95, 15.386], [3.28, 3.486, 17.789], [8.26, 0.806, 20.698], [4.683, 0.554, 22.825], [8.175, 1.816, 24.404], [9.949, 7.13, 20.985], [1.114, 5.954, 20.63], [1.092, 0.408, 20.632], [6.421, 2.967, 24.833], [5.019, 4.964, 19.062], [2.59, 8.002, 18.385], [9.921, 4.402, 23.302], [6.534, 1.882, 21.038], [4.683, 5.804, 22.82], [9.928, 0.526, 24.778], [1.172, 0.56, 22.821], [4.677, 7.064, 24.401], [9.576, 8.927, 17.329], [2.796, 7.115, 20.523], [9.931, 8.217, 24.831], [8.179, 8.532, 23.018], [4.68, 8.531, 23.013], [6.382, 9.834, 21.118], [2.975, 4.626, 21.05], [4.676, 1.816, 24.404], [8.051, 10.017, 19.133], [4.617, 6.184, 20.68], [8.112, 2.183, 19.178], [9.757, 3.352, 19.37], [1.729, 3.908, 15.836], [1.173, 1.817, 24.403], [1.328, 9.36, 19.409], [1.172, 3.284, 23.012], [1.174, 7.067, 24.398], [4.366, 2.597, 20.191], [10.156, 3.04, 17.322], [6.458, 3.363, 19.629], [6.432, 0.526, 24.776], [4.675, 3.278, 23.009], [2.925, 5.774, 24.763], [9.928, 9.654, 23.305], [8.171, 5.81, 22.821], [2.924, 4.397, 23.299], [8.173, 3.283, 23.014], [1.167, 5.807, 22.818], [0.811, 6.995, 18.815], [3.159, 6.455, 17.19], [6.341, 7.191, 20.878], [6.457, 8.613, 19.328], [2.998, 10.329, 21.196], [2.925, 8.214, 24.829], [1.979, 1.849, 19.502], [4.807, 0.7, 20.787], [10.043, 1.916, 20.827], [6.426, 5.774, 24.777], [2.44, 9.211, 16.779], [6.425, 8.216, 24.835], [9.834, 8.881, 13.227], [6.431, 9.65, 23.307], [8.183, 0.559, 22.823], [9.939, 8.429, 19.428], [8.129, 6.036, 20.712], [6.424, 4.401, 23.304], [9.862, 4.625, 21.112], [9.923, 2.968, 24.831], [2.925, 0.525, 24.772], [8.177, 7.064, 24.405], [2.924, 2.966, 24.829], [4.91, 4.865, 16.013], [9.85, 9.82, 21.11], [1.178, 8.534, 23.007], [9.922, 5.776, 24.773], [2.928, 9.65, 23.304], [8.146, 7.447, 19.211], [6.41, 4.677, 21.217], [1.745, 1.085, 15.676], [5.944, 1.649, 13.626], [9.191, 0.142, 17.36], [2.844, 3.386, 19.406], [6.582, 6.695, 16.999], [5.047, 10.487, 13.838], [6.308, 9.141, 17.23], [5.192, 9.667, 12.401], [8.663, 10.377, 12.59], [6.268, 9.686, 14.817], [4.87, 5.938, 17.423], [10.183, 2.893, 14.419], [4.662, 7.606, 18.945], [1.175, 4.356, 19.308], [2.836, 5.366, 13.674], [0.74, 9.262, 14.678], [3.339, 4.48, 15.137], [6.794, 7.926, 15.633], [8.383, 8.014, 14.882], [10.293, 0.716, 18.606], [4.65, 0.829, 16.063], [0.548, 2.539, 15.806], [5.73, 2.294, 18.009], [5.046, 10.388, 18.932], [5.72, 7.202, 14.55], [7.498, 0.855, 16.731], [5.785, 0.652, 17.308], [8.118, 4.638, 19.236]]}, "run_times": ["melt and quench of 2 cells with the learned potential PET-MAD, 64 runs (174 atoms): 2,381 to 6,620 s each on 4 vCPUs (AMD EPYC, Intel Xeon).", "r²SCAN relaxation, 127 runs (174 atoms): 99 to 1,526 s each on 16 vCPUs (AMD EPYC, Intel Xeon).", "HSE06 single point, 4 runs (174 atoms): 614 to 946 s each on 16 vCPUs (AMD EPYC, Intel Xeon)."]}